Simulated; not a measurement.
{"formula": "Ag2In2SeS3", "space_group": "C2", "property": "self-trapping of a carrier as a small polaron", "of": {"carrier": "electron"}, "method": {"name": "r²SCAN+rVV10 supercell at one k-point, searched from several distortions in PBEsol, with the carrier's self-interaction avoided by taking its energy from an orbital of the distorted, neutral cell and its forces from a run with a twentieth of it", "program": "VASP 6.6.1, with our DFT code for the permittivities", "known_error": "In 34 cases in oxides and halides, of which only three were free holes, it agreed with measurement on whether a carrier traps itself."}, "notes": ["A starting distortion around a single atom was calculated for In, and for no other element.", "Only a few of the crystal's bonds and sites were distorted, so a trap elsewhere isn't ruled out.", "The remaining notes are on the crystal's structure and ground state.", "r²SCAN+rVV10 puts Cu's and Ag's filled d levels too high, so such a compound's gap is typically 0.6 to 1.1 eV too narrow, and can close."], "structure": {"cell": {"a": 12.827, "b": 5.879, "c": 5.974, "beta": 117.4}, "sites": [["Ag", "4c", 0.1346, 0, 0.8647], ["In", "4c", 0.1251, 0.4866, 0.377], ["Se", "2a", 0, 0.7459, 0], ["S", "2b", 0, 0.2502, 0.5], ["S", "4c", 0.2479, 0.2338, 0.2631]], "relaxed_in": "r²SCAN+rVV10", "starting_structure": "a calculated one from the Open Quantum Materials Database"}, "values": {"trapping_energy_eV": 0.0}, "ground_state": {"method": "r²SCAN+rVV10", "program": "our DFT code", "energy_above_hull_meV_per_atom": 7, "magnetic_order": "none"}, "notes_on_the_results": {"notes": ["The supercell has 48 atoms, and its images lie 10.9 Å apart. In that cell, at one mean-value k-point, away from Γ, VASP relaxed two starting distortions with PBEsol, in which none bound the electron, and then the likeliest of them with r²SCAN+rVV10. In r²SCAN+rVV10, at that k-point, the undistorted cell's lowest empty orbital is 41% on S, 27% on In, 17% on Ag and 15% on Se, counting only what lies within spheres about the atoms, which would miss much of it if it is s-like.", "No self-trapped electron was found. From the likeliest starting structure it spread too far to count as localised in both functionals, even when the forces that it exerts on the atoms were artificially increased. So the trapping energy is given as 0. A large polaron, wider than the cell, isn't ruled out."]}, "run_times": {"this_property": ["Our DFT code, r²SCAN single point, 2 runs (8 atoms): 11 s (48 k-points) and 28 s (200 k-points) on 4 vCPUs (AMD EPYC).", "Our DFT code, r²SCAN single point with band energies (8 atoms, 128 k-points, bands at 194 k-points): 14 s on 16 vCPUs (AMD EPYC).", "Our DFT code, r²SCAN single point with band energies (8 atoms, 128 k-points, bands at 5 k-points): 16 s on 4 vCPUs (AMD EPYC).", "Our DFT code, r²SCAN DFPT Γ-point phonons, permittivity and Born charges with their ground state (8 atoms, 200 k-points, further k-points of its own for the field's response): 1.9 min on 16 vCPUs (AMD EPYC).", "pydefect, finite-size charge corrections: 2 s on 4 vCPUs (AMD EPYC)."]}}